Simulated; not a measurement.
{"formula": "BN", "space_group": "P6_3/mmc", "property": "point defect", "of": {"defect": "Co on B's site"}, "method": {"name": "DD-RSH-CAM supercell at one k-point, with the atoms relaxed from where r²SCAN+rVV10 left them after a search in PBEsol, and corrected for its size, with r²SCAN+rVV10's changes of energy in a larger supercell of 200 atoms", "program": "VASP 6.6.1, with our DFT code for the band gap and the permittivities, and pydefect 0.10.1 for the correction", "known_error": "Only four levels of V to Ni in semiconductors were checked, which were 0.5 eV from measured ones on average and up to 1.2; those tests had no larger supercell and no relaxation in the hybrid. This method failed a later check on 3d metals on a host atom's site, though it would have passed without the cases in Ge. It missed 4 of 13 measured levels, and we allowed at most a fifth. With each missed one put at a band edge, it was off by 27% of the gap on average, and a guess of mid-gap by 28%. That leaves out 32 more, which it hadn't settled or hadn't been run for. Of the 8 in hosts other than Ge it missed 1, and was off by 19%, against that guess's 23%."}, "notes": ["Charges from +2 to −4 were calculated, in a supercell of 96 atoms whose images lie 9.9 Å apart. There, at one mean-value k-point, away from Γ, VASP relaxed 35 defect structures with PBEsol, and then, with r²SCAN+rVV10, the best at each charge that the defect held. A relaxation stops, often at its first step in the second functional, once it is predicted to gain under 4 meV more in the first or 8 meV in the second, and that gain is counted. One that runs out of steps may have up to 50 meV left. The size correction (after Kumagai and Oba) uses a static permittivity of 3.2 to 6.3 by axis.", "An electron that might trap itself beside it wasn't sought. Only the nearest neighbours are listed, so longer bonds may be left out.", "The remaining notes are on the crystal's structure and ground state.", "The gap in r²SCAN+rVV10 is typically 20 to 30% too narrow, by our tests."], "caution": "Some of these results are doubtful; see the notes after them.", "structure": {"cell": {"a": 2.501, "c": 6.526}, "sites": [["B", "2c", "1/3", "2/3", 0.25], ["N", "2d", "1/3", "2/3", 0.75]], "relaxed_in": "r²SCAN+rVV10", "starting_structure": "a measured one from the Crystallography Open Database"}, "values": {"host_band_gap_eV": 6.74, "stable_charges": null, "transition_levels": [{"charges": "+1/-1", "above_valence_band_eV": null, "below_conduction_band_eV": null}, {"charges": "-1/-2", "above_valence_band_eV": 6.6, "below_conduction_band_eV": 0.13}]}, "ground_state": {"method": "r²SCAN+rVV10", "program": "our DFT code", "energy_above_hull_meV_per_atom": 0, "magnetic_order": "none"}, "notes_on_the_results": {"notes": ["VASP then relaxed the perfect cell and seven of the defect's structures in DD-RSH-CAM, on the same lattice but without dispersion forces. The perfect cell's atoms hardly moved. The valence-band top is the perfect cell's highest level, moved by r²SCAN's step from its k-point to the true top, and the gap of 6.7 eV is DD-RSH-CAM's by our DFT code. DD-RSH-CAM's share of exact exchange falls from 100% at short range to 26% at long range, which is the inverse of the crystal's electronic permittivity, and is half way between at 0.3 Å.", "At a charge of 0 it was run only without spin, between two states that have spin. So a lower state there may have been missed, and the level that skips it isn't settled.", "With r²SCAN+rVV10, VASP also relaxed the states that are stable or nearly so in a larger supercell, of 200 atoms whose images lie 12.5 Å apart, and corrected them likewise. That changed their energies by −0.01 eV at +1, −0.04 eV at 0, +0.05 eV at −1 and +0.04 eV at −2. DD-RSH-CAM wasn't run in that cell, and its energies at those charges are given the same changes.", "As the Fermi level rises through the gap, the defect's charge seems to go from +1 to −1, then −2. (+1/−1) isn't settled, and came out 2.24 eV above the valence-band top and 4.50 eV below the conduction-band bottom. It takes more than one electron at once (negative U), and there the charge 0 lies 0.32 eV higher. (−1/−2) lies 6.60 eV above the valence-band top and 0.13 eV below the conduction-band bottom.", "Counting from the valence-band top, the study from r²SCAN+rVV10's energies, in HSE06's gap of 5.5 eV, has (+1/0) at 1.52 eV; (0/−1) at 3.00 eV; (−1/−2) at 5.32 eV. That puts (+1/0) 4.00 eV, (0/−1) 2.52 eV and (−1/−2) 0.19 eV below HSE06's conduction-band bottom.", "At a charge of −1, with three unpaired electrons and 95% of the atoms' spin on one Co, it has 4 N at 1.87 to 2.16 Å, where B had 3 N at 1.44 Å, and lies 1.2 Å off the site. At a charge of +1, with one unpaired electron and 63% of the atoms' spin on one Co, it has 4 N at 1.88 to 2.11 Å, where B had 3 N at 1.44 Å, and lies 1.2 Å off the site. At a charge of −2, with two unpaired electrons and 85% of the atoms' spin on one Co, it has 4 N at 1.91 to 2.31 Å and 1 B at 2.22 Å, where B had 3 N at 1.44 Å, and lies 1.1 Å off the site.", "The defect's own relaxation in DD-RSH-CAM gained 0.06 eV at +2, 0.42 eV at +1, 0.07 eV at 0, 0.14 eV at −1, 1.01 eV at −2, 0.75 eV at −3 and 0.36 eV at −4.", "The following capture's numbers are only for information, and aren't settled, since one of its two states isn't counted as stable. At a charge of +1 the defect can capture an electron from the conduction-band bottom, which frees 4.18 eV. The atoms then move, by 2.0 amu^½ Å in mass-weighted distance, and give 1.06 eV to phonons, so the emission peaks at 3.13 eV. Of that relaxation, 0.13 eV is the correction for the cell's size, mostly for the ions' polarisation beyond it. The motion and its forces are only those within the cell. By the forces that set off that motion, the phonons' mean energy is 95 meV, and so the Huang–Rhys factor is 11. That makes the band 0.75 eV wide at half its height in the cold, and 0.77 eV at 300 K. The two states' parabolas cross 2.3 eV up, which is the classical barrier to capture without light. Any error in DD-RSH-CAM's gap passes into these energies. This capture is at the level (+1/0), 2.55 eV above the valence-band top and 4.18 eV below the conduction-band bottom. That isn't among the levels above, since the state at a charge of 0 misses being stable by 0.32 eV where it comes nearest. In that state, it has 3 N at 1.76 Å, where B had 3 N at 1.44 Å, and lies 0.9 Å off the site.", "At a charge of −1, −3 and −4 at least one starting structure didn't settle, or rearranged the whole cell, and is left out. Where Co has a partly filled d or f shell, its levels are less sure, since its starting structures and spins come from semilocal functionals, and a hybrid too can misplace such a shell. That near the conduction-band bottom, and at so high a charge, (−1/−2) may not lie in the gap at all, given the error of the correction for the cell's size.", "In r²SCAN another spin lay about as low at a charge of 0. The hybrid may not have been run with that spin, so such a charge may be more stable than it seems here.", "The functionals r²SCAN+rVV10 and HSE06 agree that this defect can turn positive (a donor level) or negative (an acceptor level), and that it is stable at a charge of +1, 0, −1 and −2. A level counts here however deep it is, and needn't dope the crystal. The defect has no settled list of charges in DD-RSH-CAM. Of the levels that can be compared, (+1/0) differs most: r²SCAN+rVV10 and HSE06 put it 28% and 21% of the way up their gaps, and differ by 7% of the gap. Levels that aren't settled in DD-RSH-CAM are left out of this comparison, and the functionals may differ more on those. These results aren't independent: each hybrid starts from r²SCAN+rVV10's structures and spins and tries no other charge, and r²SCAN+rVV10 takes HSE06's band edges.", "Across a series of dopants on B's site in this crystal, r²SCAN+rVV10, HSE06 and DD-RSH-CAM mostly agree on the trend of the levels that all three give as values. Among 12 dopants, 66 pairs of those levels have the same charges and lie at least 5% of the gap apart in some functional, and all three put 54 of these pairs in the same order. That leaves out any level that one of them doesn't settle, on which they may agree less. On whether a dopant can turn positive, negative, both or neither anywhere in the gap, they agree for 9 of the 9 whose stable charges all three give."]}, "run_times": {"this_property": ["Our DFT code, r²SCAN DFPT permittivity and Born charges with their ground state (4 atoms, 324 k-points, further k-points of its own for the field's response): 16 s on 4 vCPUs (Intel Xeon).", "Our DFT code, RPA@r²SCAN dielectric matrix at one q-point with its ground state (4 atoms, 18 k-points, 317 empty bands, 150 eV screening cutoff): 2 s on 4 vCPUs (AMD EPYC).", "Our DFT code, DD-RSH-CAM single point (4 atoms, 192 k-points): 3 s on 16 vCPUs (AMD EPYC).", "Our DFT code, DD-RSH-CAM's screened stand-in single point with band energies (4 atoms, 192 k-points, bands at 6 k-points): 11 s on 16 vCPUs (AMD EPYC).", "Our DFT code, r²SCAN single point, 2 runs (4 atoms): 3 s (324 k-points) and 7 s (1,350 k-points) on 4 vCPUs.", "Our DFT code, r²SCAN single point with band energies, 4 runs (4 atoms): from 2 s (720 k-points, bands at 4 k-points) to 4 s (324 k-points, bands at 140 k-points) on 4 vCPUs, summing to 12 s.", "Our DFT code, HSE06 single point with band energies (4 atoms, 192 k-points, bands at 6 k-points): 12 s on 16 vCPUs (AMD EPYC).", "Our DFT code, r²SCAN DFPT Γ-point phonons, permittivity and Born charges with their ground state (4 atoms, 324 k-points, further k-points of its own for the field's response): 8 s on 4 vCPUs (Intel Xeon 6975P-C).", "pydefect, finite-size charge corrections, 51 runs: 2 to 3 s each on 4 vCPUs (AMD EPYC), summing to 2.0 min.", "Its runs, timed or not, include those on the perfect crystal, and the semilocal search for the defect's structures."]}}